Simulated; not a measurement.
{"formula": "C6H5AsN2S2", "space_group": "P-1", "property": "band gap", "method": {"name": "HSE06, without phonons or spin–orbit coupling, but for the values that name the coupling", "program": "dft", "known_error": ""}, "notes": ["Coordinates of k are in the reciprocal axes of the conventional cell."], "structure": {"cell": {"a": 5.029, "b": 8.313, "c": 9.779, "alpha": 101.22, "beta": 92.08, "gamma": 94.59}, "sites": [["C", "2i", 0.0796, 0.4898, 0.1758], ["C", "2i", 0.0835, 0.7298, 0.3603], ["C", "2i", 0.1313, 0.3448, 0.5822], ["C", "2i", 0.1357, 0.5844, 0.7669], ["C", "2i", 0.1877, 0.6478, 0.2385], ["C", "2i", 0.2418, 0.5014, 0.6466], ["H", "2i", 0.1614, 0.4241, 0.0818], ["H", "2i", 0.1713, 0.8512, 0.4114], ["H", "2i", 0.2112, 0.2807, 0.4872], ["H", "2i", 0.2192, 0.707, 0.816], ["H", "2i", 0.4091, 0.5608, 0.603], ["As", "2i", 0.4696, 0.7472, 0.1397], ["N", "2i", 0.255, 0.8872, 0.0658], ["N", "2i", 0.4335, 0.1088, 0.2831], ["S", "2i", 0.2369, 0.0628, 0.1513], ["S", "2i", 0.3627, 0.0299, 0.6859]], "relaxed_in": "r²SCAN+rVV10", "starting_structure": "a measured one from the Crystallography Open Database"}, "values": {"band_gap_eV": 2.2, "gap_type": "indirect, but nearly direct", "valence_top_at": "zone-boundary point k = (0.5, 0, 0)", "conduction_bottom_at": "zone-boundary point k = (0.5, −0.5, 0)", "least_direct_gap_eV": 2.23, "least_direct_gap_at": "zone-boundary point k = (0.5, 0, 0)", "band_gap_with_spin_orbit_eV": 2.2}, "ground_state": {"method": "r²SCAN+rVV10", "program": "dft", "energy_above_hull_meV_per_atom": 341, "band_gap_eV": 1.5, "magnetic_order": "none"}, "notes_on_the_results": {"notes": ["Spin–orbit coupling doesn't change the gap in r²SCAN on this structure, and so is taken not to change HSE06's."]}, "run_times": {"this_property": ["HSE06 single point with band energies (32 atoms, 30 k-points, bands at 6 k-points): 25 s on 32 vCPUs (Intel Xeon).", "r²SCAN single point, 2 runs (32 atoms): 6 s (24 k-points) and 17 s (108 k-points) on 16 vCPUs (AMD EPYC).", "r²SCAN single point with band energies, 2 runs (32 atoms, 24 k-points): 10 s (bands at 115 k-points) and 13 s (bands at 60 k-points) on 16 vCPUs (AMD EPYC).", "r²SCAN+SOC single point with band energies (32 atoms, 24 k-points, with a search for the band edges over many further k-points): 19 s on 16 vCPUs (AMD EPYC).", "Together these used 31 vCPU-minutes.", "Of these, the runs added for a study of the band edges with spin–orbit coupling (methods run: r²SCAN, r²SCAN+SOC) used 17 vCPU-minutes.", "A calculation may also rest on runs that weren't added for it."]}}